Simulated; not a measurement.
{"formula": "SrPO3F", "space_group": "P2_1/c", "property": "Seebeck coefficient against doping and temperature", "of": {"carriers": "holes"}, "method": {"name": "Boltzmann equation at a constant relaxation time, on HSE06's bands with spin–orbit coupling, as our own script fitted them to its levels and r²SCAN's", "program": "The DFT code and BoltzTraP2 26.3.1"}, "notes": ["BoltzTraP2 interpolated the bands from 137 k-points that symmetry leaves distinct, and misses further points near the edges by about 2 meV.", "Each mass is that of one parabolic band with as many holes and the same conductivity or Seebeck coefficient.", "The values without an axis are for grains of all orientations side by side. In so low a symmetry the axes are the conductivity's principal ones, which are found anew at each doping and temperature.", "While one sign of carrier conducts, the coefficient depends on how the relaxation time changes with energy, and not on its length. The second set of values has scattering in proportion to the density of states, which in doped crystals missed measurements by more, nearly always falling short, and sometimes had the wrong sign.", "Doping only moves the Fermi level in the static crystal's bands, which is crude at 10²¹ per cm³. Phonon drag and polarons are left out, and whether the crystal can be so doped or so heated isn't calculated.", "The remaining notes are on the crystal's structure and ground state.", "The gap in r²SCAN is typically 20 to 30% too narrow, by our tests."], "caution": "Some of these results are doubtful; see the notes after them.", "values": {"net_doping_per_cm3": [1e+18, 1e+19, 1e+20, 1e+21], "seebeck_coefficient_microvolt_per_K": {"300 K": [765, 567, 369, 175], "600 K": [824, 626, 428, 230], "900 K": [854, 656, 458, 259]}, "seebeck_coefficient_with_scattering_by_density_of_states_microvolt_per_K": {"300 K": [724, 526, 329, 138], "600 K": [801, 603, 405, 210], "900 K": [849, 651, 452, 257]}, "seebeck_coefficient_by_axis_microvolt_per_K": {"best conducting": {"300 K": [772, 573, 375, 178], "600 K": [823, 625, 426, 228], "900 K": [853, 654, 456, 257]}, "second": {"300 K": [764, 566, 368, 175], "600 K": [829, 630, 432, 235], "900 K": [858, 659, 461, 262]}, "third": {"300 K": [749, 550, 353, 162], "600 K": [815, 617, 419, 222], "900 K": [848, 649, 451, 252]}}, "conductivity_over_relaxation_time_1e18_per_ohm_m_s": {"300 K": [0.0033, 0.033, 0.33, 3.1], "600 K": [0.0024, 0.024, 0.23, 2.2], "900 K": [0.0018, 0.018, 0.18, 1.7]}, "conductivity_over_relaxation_time_by_axis_1e18_per_ohm_m_s": {"best conducting": {"300 K": [0.0043, 0.043, 0.43, 4.2], "600 K": [0.0031, 0.031, 0.31, 2.9], "900 K": [0.0024, 0.024, 0.24, 2.3]}, "second": {"300 K": [0.0042, 0.042, 0.41, 3.8], "600 K": [0.003, 0.03, 0.3, 2.8], "900 K": [0.0023, 0.023, 0.23, 2.2]}, "third": {"300 K": [0.0015, 0.015, 0.15, 1.3], "600 K": [0.00098, 0.0098, 0.097, 0.9], "900 K": [0.00073, 0.0073, 0.072, 0.68]}}, "fermi_level_below_the_valence_band_top_eV": {"300 K": [-0.17, -0.11, -0.05, 0.02], "600 K": [-0.4, -0.28, -0.16, -0.04], "900 K": [-0.64, -0.47, -0.29, -0.1]}, "conductivity_mass_in_electron_masses": {"300 K": [8.4, 8.4, 8.5, 9.0], "600 K": [12, 12, 12, 13], "900 K": [16, 16, 16, 16]}, "seebeck_mass_in_electron_masses": {"300 K": [8.2, 8.2, 8.2, 7.7], "600 K": [6.5, 6.5, 6.5, 6.2], "900 K": [5.4, 5.4, 5.4, 5.2]}, "highest_power_factor_over_relaxation_time_1e10_W_per_m_K2_s": {"300 K": 9.5, "600 K": 12, "900 K": 12}, "doping_at_that_power_factor_per_cm3": {"300 K": 1e+21, "600 K": 1e+21, "900 K": 1e+21}, "seebeck_coefficient_at_that_power_factor_microvolt_per_K": {"300 K": 178, "600 K": 230, "900 K": 259}, "gap_of_these_bands_eV": 7.43}, "structure": {"cell": {"a": 6.707, "b": 7.118, "c": 8.724, "beta": 128.26}, "sites": [["Sr", "4e", 0.1651, 0.1376, 0.271], ["P", "4e", 0.2839, 0.6451, 0.1799], ["O", "4e", 0.1152, 0.6831, 0.6172], ["O", "4e", 0.1985, 0.0136, 0.741], ["O", "4e", 0.3529, 0.5994, 0.0494], ["F", "4e", 0.4419, 0.2042, 0.1224]], "relaxed_in": "r²SCAN", "starting_structure": "a calculated one from the Materials Cloud three-dimensional crystals database, as copied in the data set Massive Atomic Diversity"}, "ground_state": {"method": "r²SCAN", "program": "dft", "energy_above_hull_meV_per_atom": 0, "magnetic_order": "none"}, "notes_on_the_results": {"notes": ["The holes are so heavy that they may hop rather than move in bands, which the calculation assumes.", "The bands are r²SCAN's, corrected by a fit to HSE06's own levels at 36 k-points. Near the edges the fit misses a point that is left out of it by about 1 meV, on average.", "The bands have a gap of 7.43 eV, against a gap of 6.32 eV in r²SCAN with spin–orbit coupling.", "Within 0.3 eV of their top, the valence bands have maxima at the zone-boundary point k = (0.5, 0, 0) (one valley), at the zone-boundary point k = (0, 0.5, 0) (one valley, 0.07 eV lower) and at the zone-boundary point k = (0, 0.5, 0.5) (one valley, shared by 2 bands, 0.15 eV lower). Here k is in the reciprocal axes of the conventional cell. Valleys with a barrier of under 15 meV between them count as one.", "The highest power factor is sought among the dopings of 10¹⁷ to 10²¹ per cm³ that give the coefficient the carriers' own sign, and leave the Fermi level within 0.5 eV of the gap. At 600 and 900 K it is still rising at one of those limits."], "on_the_method": {"known_error": "In our only tests with gaps over 1 eV in r²SCAN, on three oxides and TiCoSb, whose gaps reach 2.2 eV, it fell short of all 14 measured coefficients, typically by a third."}}, "run_times": {"this_property": ["r²SCAN+SOC single point with band energies, 5 runs (24 atoms, 36 k-points): from 17 s (bands at 4 k-points) to 93 s (bands at 91 k-points) on 16 vCPUs (AMD EPYC), summing to 3.9 min.", "Gaussian-process model of a hybrid's correction to the bands, 3 runs: 1 s each on 4 vCPUs (AMD EPYC), summing to 3 s.", "HSE06+SOC single point with band energies, 2 runs (24 atoms, 12 k-points, light settings): 2.2 min (bands at 12 k-points) and 2.7 min (bands at 18 k-points) on 32 vCPUs (AMD EPYC).", "BoltzTraP2, band interpolation and Boltzmann transport (24 atoms, 13 bands, 137 irreducible k-points): 4 s on 4 vCPUs (AMD EPYC).", "BoltzTraP2, band interpolation and search for valleys (24 atoms, 13 bands, 137 irreducible k-points): 2 s on 4 vCPUs (AMD EPYC).", "Together these used 3.7 vCPU-hours."]}}